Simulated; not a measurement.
{"formula": "NaLiZn2F6", "space_group": "C2/c", "property": "electric field gradients and quadrupole couplings", "method": {"name": "r²SCAN", "program": "dft", "known_error": "In our tests on 74 crystals, 83 quadrupole couplings of various elements lay typically 10% from the measured ones, and within 25% four times in five, though small ones can be far off."}, "notes": ["The gradients are for atoms at rest. Vzz is the tensor's principal value of largest size. A coupling is the size of eQVzz/h, for the isotope's tabulated quadrupole moment Q (Stone, IAEA, INDC(NDS)-0833, 2021). A site's number counts its element's sites in the structure's order.", "The remaining notes are on the crystal's structure and ground state.", "The gap of a halide in r²SCAN is typically 25 to 35% too narrow, by our tests."], "caution": "Some of these results are doubtful; see the notes after them.", "values": {"sites": {"Na": {"Vzz_1e21_V_per_m2": 0.83, "asymmetry": 0.54, "Vzz_axis": "at 68° to its shortest bond (to F)", "isotope": "23Na", "quadrupole_coupling_size_MHz": 2.08, "highest_NQR_line_MHz": 1.09}, "Li": {"Vzz_1e21_V_per_m2": -0.1, "asymmetry": 0.74, "isotope": "7Li", "quadrupole_coupling_size_MHz": 0.097, "highest_NQR_line_MHz": 0.053}, "Zn": {"Vzz_1e21_V_per_m2": -4.56, "asymmetry": 0.89, "isotope": "67Zn", "quadrupole_coupling_size_MHz": 13.5, "highest_NQR_line_MHz": 3.63}, "F1": {"Vzz_1e21_V_per_m2": 8.1, "asymmetry": 0.37}, "F2": {"Vzz_1e21_V_per_m2": 6.74, "asymmetry": 0.69}, "F3": {"Vzz_1e21_V_per_m2": 6.65, "asymmetry": 0.05}}}, "structure": {"cell": {"a": 9.405, "b": 10.798, "c": 5.834, "beta": 113.08}, "sites": [["Na", "4e", 0, 0.0979, 0.25], ["Li", "4e", 0, 0.8214, 0.25], ["Zn", "8f", 0.1485, 0.4081, 0.1709], ["F", "8f", 0.1007, 0.2443, 0.0635], ["F", "8f", 0.1104, 0.4383, 0.4762], ["F", "8f", 0.1316, 0.0715, 0.6778]], "relaxed_in": "r²SCAN", "starting_structure": "a calculated one from the Alexandria database"}, "ground_state": {"method": "r²SCAN", "program": "dft", "energy_above_hull_meV_per_atom": 84, "magnetic_order": "none"}, "notes_on_the_results": {"notes": ["Where the asymmetry is near 1, Vzz's sign and axis say little."]}, "run_times": {"this_property": ["r²SCAN single point with electric field gradients (20 atoms, 160 k-points): 12 s on 16 vCPUs (Intel Xeon)."]}}